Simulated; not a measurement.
{"formula": "Rb2Zn3ScF12", "space_group": "R-3m", "property": "magnetic ground state among collinear orders", "method": {"name": "r²SCAN", "program": "dft", "known_error": "On oxides and halides that come out as metals without a U in our tests, it told rightly whether a magnet has a net moment or is an antiferromagnet in 25 of 44, and gave moments to 32 of 38 that have no magnetic order. Its competing phases and elements may have used any of our builds. Put on one zero, their energies agreed within 0.13 meV per atom in nine of ten, but about one magnetic run in fifty ended in another state."}, "caution": "Some of these results are doubtful; see the notes after them.", "structure": {"cell": {"a": 7.232, "c": 18.575}, "sites": [["Rb", "6c", 0, 0, 0.3846], ["Zn", "9d", 0.5, 0, 0.5], ["Sc", "3a", 0, 0, 0], ["F", "18h", 0.1311, 0.8689, 0.1846], ["F", "18h", 0.135, 0.865, 0.9411]], "relaxed_in": "r²SCAN", "starting_structure": "a calculated one from the Alexandria database"}, "values": {"magnetic_order": "none", "kind_of_order_is_decided_in_this_method": true, "net_moment_μB_per_formula_unit": 0.0}, "ground_state": {"method": "r²SCAN", "program": "dft", "energy_above_hull_meV_per_atom": 10}, "notes_on_the_results": {"notes": ["Weak moments appear on a coarse mesh of k-points, but the finest leaves only a net 0.23 μB in its cell of 18 atoms, which counts as a trace.", "The ground state's Fermi level lies about 0.4 eV below a gap of about 5.5 eV, with 1 hole between them for every 18 atoms.", "By the formula's charges, its anions' p bands have holes, which r²SCAN tends to spread too far. A real crystal would probably trap those, on single anions or between two, and so have a gap."]}}